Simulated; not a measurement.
{"formula": "HfMnCo2", "space_group": "P4/mmm", "property": "magnetic ground state among collinear orders", "method": {"name": "r²SCAN", "program": "dft", "known_error": "On metals of V to Ni other than oxides and halides in our tests, it told rightly whether a magnet has a net moment or is an antiferromagnet in 82 of 96, made strong magnets' net moments 14% too large on average, and gave moments to 13 of 22 that have no magnetic order. Its competing phases and elements may have used any of our builds. Put on one zero, their energies agreed within 0.13 meV per atom in nine of ten, but about one magnetic run in fifty ended in another state."}, "notes": ["The moments are spins alone, and a site's is that within a sphere whose radius is about 0.4 of its atom's shortest bond.", "The values with spin–orbit coupling rest on a further run, with no atom moved and the spins started along c. All the others leave it out.", "The polarisation is averaged over about 0.1 eV.", "Moments that are too large can reverse the polarisation's sign, as they do in iron.", "r²SCAN puts the magnetic metals Cr, Fe and Co too low in energy beside many of their compounds, so one that has been made can seem unstable, most of all where that element is among its competing phases.", "In our tests r²SCAN made most magnetic metals' net moments too large, a few by over half. A weak moment can be several times too large, and even a large one may not be real."], "caution": "Some of these results are doubtful; see the notes after them.", "structure": {"cell": {"a": 4.181, "c": 3.149}, "sites": [["Hf", "1a", 0, 0, 0], ["Mn", "1c", 0.5, 0.5, 0], ["Co", "2e", 0, 0.5, 0.5]], "relaxed_in": "r²SCAN", "starting_structure": "a calculated one from the Alexandria database"}, "values": {"magnetic_order": "ferromagnetic", "kind_of_order_is_decided_in_this_method": true, "net_moment_μB_per_formula_unit": 5.1, "magnetisation_T": 1.08, "site_moments_μB": {"Hf": -0.31, "Mn": 3.51, "Co": 1.22}, "spin_polarisation_at_fermi_level_percent": 45, "with_spin_orbit": {"sizes_of_spin_moments_μB": {"Hf": 0.31, "Mn": 3.51, "Co": 1.22}, "net_spin_moment_μB_per_formula_unit": 5.11}, "without_it_on_the_same_k_points": {"sizes_of_spin_moments_μB": {"Hf": 0.31, "Mn": 3.51, "Co": 1.22}, "net_spin_moment_μB_per_formula_unit": 5.1}, "list_of_orders": [{"order": "parallel spins", "energy_meV_per_magnetic_atom": 0}, {"order": "spins opposed in 1/4 of the Co–Mn pairs at 2.62 Å and half of the Co–Co pairs at 2.96 Å", "energy_meV_per_magnetic_atom": 119}, {"order": "spins opposed in 1/4 of the Co–Mn pairs at 2.62 Å and 1/4 of the Co–Co pairs at 2.96 Å", "energy_meV_per_magnetic_atom": 168}]}, "ground_state": {"method": "r²SCAN", "program": "dft", "energy_above_hull_meV_per_atom": 8}, "notes_on_the_results": {"notes": ["By their coarse meshes of k-points, the list's energies can be several meV off.", "The crystal lies 8 meV per atom above another structure of this formula, one built by analogy with a form of TiMnCo₂, in space group Fm-3m.", "The opposed moments on Hf are too small to count in the order's name, and over 0.5 μB they would make it ferrimagnetic.", "This is the lowest state found from 11 collinear starts. The list's distances and energies, per Mn or Co atom, are from rougher runs with fewer k-points, on the structure relaxed from parallel spins. With the two compared states relaxed and with the full k-points, the best other state lies 111 meV per Mn or Co atom higher. The list leaves out further states, from +196 up."]}}